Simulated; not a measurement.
{"formula": "CaNb2Al4", "space_group": "I4/mmm", "property": "Bader charges", "method": {"name": "r²SCAN, with Bader's analysis of the density", "program": "our DFT code", "known_error": "In our tests on over 100 crystals, our DFT code's and VASP's mean charges of an element differed by 0.01 e in the median, and by about 0.3 e at most, in perchlorates, where our DFT code's match a calculation with all the electrons."}, "notes": ["A Bader charge is not an oxidation state: in a salt it's usually smaller, and in an alloy it also counts how the atoms share the space.", "Our own script averages the atoms' charges, and gives any maximum of the density on a bond between two like atoms of a non-metal or metalloid to those atoms.", "Electrons between the atoms, as in an electride, count as an atom's unless the density has a maximum there."], "structure": {"cell": {"a": 7.002, "c": 5.366}, "sites": [["Ca", "2a", 0, 0, 0], ["Nb", "4d", 0, 0.5, 0.25], ["Al", "8h", 0.3037, 0.3037, 0]], "relaxed_in": "r²SCAN", "starting_structure": "a calculated one from the Alexandria database"}, "values": {"mean_charges_e": {"Ca": 1.31, "Nb": 0.01, "Al": -0.33}, "mean_basin_volumes_Å3": {"Ca": 13.4, "Nb": 20.1, "Al": 19.5}}, "ground_state": {"method": "r²SCAN", "program": "our DFT code", "energy_above_hull_meV_per_atom": 72, "magnetic_order": "none"}, "run_times": {"this_property": ["Our DFT code, r²SCAN single point with Bader charges (7 atoms, 9×9×9 k-mesh): 14 s on 4 vCPUs (AMD EPYC)."]}}